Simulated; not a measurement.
{"title": "Selective deposition: the packing of a layer of MeSO₃H [methanesulfonic acid] on bare W(110)", "series": [{"series": "Selective deposition: a layer of MeSO₃H [methanesulfonic acid] on each surface", "what_changes": "the surface"}, {"series": "Selective deposition: a layer of each inhibitor on bare W(110)", "what_changes": "the inhibitor"}], "layer": "a layer of CH₃SO₃ from MeSO₃H, held by O–W bonds", "equation": "MeSO₃H → CH₃SO₃* + ½ H₂", "notation": "A star marks what is bound to the surface.", "method": {"slab": "The slab was cut from the bulk crystal, with 4 atomic layers. The lowest 2 are held at the bulk's places. Its pattern was then repeated in a wider cell. For this record DFT relaxed all but the 42 held atoms of the slab's 84 (W₈₄), in a periodic cell of 12.94 by 12.94 Å at 118° (1.48 nm²) that is 25 Å high.", "dft": "Plane-wave PAW DFT, with a cutoff of 540 eV (around which the plane waves fade out), a 2×2 mesh of k-points shifted from Γ by 0.5 and 0.5 of a step, Gaussian smearing of 0.2 eV and a dipole correction. Each gas is one molecule in a box, at the same cutoff. Structures were converged on r²SCAN+rVV10's own forces, nearly always to 0.04 eV/Å, and to 0.1 unless a doubt says otherwise, by our optimiser, in which a learned potential only chooses the next point. Each energy is then a single point with a search for lower electronic states, magnetic ones included. The values in optB88-vdW, rev-vdW-DF2 and RPBE are such single points on r²SCAN+rVV10's structures, and not those methods' own minima or saddles. RPBE has no dispersion term, so can put a state that dispersion binds, as it does a large adsorbed molecule, far too high.", "form": "Its form is the product of a first reaction on the clean face: scission of its O–H bond. Our rule on r²SCAN+rVV10's rates picked it as the likeliest to last, of the forms that were calculated. The hydrogen that it leaves on the face is taken to go as H₂, with no barrier calculated. The fragment may well go on to lose more, which this layer leaves out.", "search": "Molecules were added one at a time, from 981 starts in all, which the potential PET-MAD (PET-MAD-S 1.6, learned from r²SCAN without spin), with D3(BJ) added, relaxed and ranked. The molecules could change their sites, and evenly spaced starts were tried too. The best were also annealed from 450 K with a second learned potential. At each listed coverage DFT took a few steps from the best few of each search, and relaxed the lowest. A lower packing may exist.", "lower_forms": "In r²SCAN+rVV10, the search for a precursor's reactions on this layer found the layer with a hole 0.32 eV lower. DFT relaxed each such form, in which molecules or protons have moved. The energies below are the lowest forms', but the structures, their other properties and the run times are the first search's. RPBE wasn't run on all those forms, so some energies lack it."}, "known_errors": ["This method's transition states missed our check against measurements: r²SCAN+rVV10 put 18 of 19, mostly of small molecules on silicon and metals, lower against the gas than experiments do, and was off by 0.38 eV on average (76% of their mean size, or 3.7 decades in a rate at 250 °C), and rev-vdW-DF2 by 0.30 eV (59%). A second check judged r²SCAN+rVV10's mean errors by pass marks that we fixed beforehand. Its measurements are mostly of small molecules, and its desorptions mostly of weakly bound ones, near 200 K. The 55 free-energy barriers to desorption from metals were 22% off, mostly too high, which passes, but is no better than guessing one value for all (rev-vdW-DF2 was 30% off, mostly too low, and misses). Without Au and Ag r²SCAN+rVV10's error is 32%, which would miss. The 31 on bare oxides and graphite were 18% off, which passes (rev-vdW-DF2 was 29% off, and misses). The 20 prefactors of desorption were 1.5 decades off, mostly too high, which only just passes, but is no better than guessing one value for all. The 16 free-energy barriers to a first reaction on metals were 26% off, mostly too low, which misses (rev-vdW-DF2 was 26% off, mostly too low, and misses). The 14 free-energy barriers to a layer's decomposition on metals were 51% off, mostly too high, which misses, and is no better than guessing one value for all (rev-vdW-DF2 was 50% off, and misses). The worst was four times too high, in a perfect layer that left its fragments no free site, and 3 more layers gave no value. The 10 chances that a precursor reacts at a collision were 4.2 decades off, too high in 8, which misses, and is no better than guessing one value for all (rev-vdW-DF2 was 4.0 decades off, too high in 8, and misses). About half of those references are our estimates from the dose that saturates a face, whereas the calculation is for its best site. The 12 chances that H₂ or CH₄ reacts at a collision with a metal were 1.6 decades off, too high in 12, which passes (rev-vdW-DF2 was 1.0 decades off, too high in 10, and passes). The 43 full layers' densities were 27% off, which misses. On metals the outcome was right for 42 of 43 molecules that react on heating, and 18 of 27 that leave whole, which misses. Another 5 of its slowest cases hadn't ended. No rate was checked for a precursor of Mo, Ru or Hf, on a native oxide, or for any precursor on a layer.", "Of 30 random early layers that were searched again, twice as hard and from another seed, 28 (nine on conductors) were compared in r²SCAN+rVV10, as the other two had since been given another form. The full layer's count changed in 10 (36%), by one molecule in seven and by two in three, so its density is rough. At the same coverage the mean energy of adding moved by 0.05 eV on average (4% of its mean size), either way. The first molecule's moved by over 0.1 eV in five, and by 0.69 eV (32%) at most.", "Every molecule takes one form, that of the first on the clean face, and counts only if it lies about as close to the face as that. Later reactions, such as further bonds to the face or cross-links, are left out, as are the barriers to adding each molecule. The cell holds a whole number of molecules, so the density comes in steps of 0.67 per nm². A real layer has disorder and gaps that so small a cell can't show.", "Energies are electronic ones, extrapolated to no smearing, with no zero-point, thermal or entropy terms and no spin–orbit coupling. They hold for this slab and coverage, and the slab's size wasn't varied for this case.", "These are calculated steps on ideal slabs, and no forecast of whether or where a film grows, even where the methods agree. A rule that we built on such steps called 22 of 50 published cases of selective deposition rightly (44%), where always saying “no selectivity” gets 25."], "coverages": {"about": "An energy of adding is the equation's, for each molecule that was added since the row before, and is negative where that is favourable. Heights are those of each molecule's top atom above the clean face's four highest heavy atoms. The hidden share and the widest opening (a circle's diameter) are of the molecules' van der Waals spheres, seen from straight above. The spacing is the mean distance to the nearest molecule's foot. Charges are Bader's, for each molecule's largest fragment. All but the energies are r²SCAN+rVV10's.", "in_order": [{"molecules": 0, "per_nm2": 0.0, "dipole_e_Å": 0.07, "work_function_eV": 4.96}, {"molecules": 1, "per_nm2": 0.7, "energy_of_adding_eV": {"r²SCAN+rVV10": -2.69, "rev-vdW-DF2": -2.42, "optB88-vdW": -2.52, "RPBE": -1.35}, "bonds_to_the_face": {"O–W": {"for_each_molecule": 3.0, "mean_Å": 2.21}}, "heights_Å": [4.8], "spacing_Å": 12.9, "hidden_share": 0.14, "widest_opening_Å": 9.7, "charge_e": -0.74, "dipole_e_Å": 0.9, "work_function_eV": 3.95}, {"molecules": 2, "per_nm2": 1.3, "bonds_to_the_face": {"O–W": {"for_each_molecule": 3.0, "mean_Å": 2.22}}, "heights_Å": [4.8, 4.8], "spacing_Å": 4.4, "hidden_share": 0.27, "widest_opening_Å": 7.9, "charge_e": -0.75, "dipole_e_Å": 1.5, "work_function_eV": 3.23}, {"molecules": 3, "per_nm2": 2.0, "bonds_to_the_face": {"O–W": {"for_each_molecule": 3.0, "mean_Å": 2.23}, "S–W": {"for_each_molecule": 0.7, "mean_Å": 3.03}}, "heights_Å": [4.8, 4.8, 4.8], "spacing_Å": 4.4, "hidden_share": 0.41, "widest_opening_Å": 7.8, "charge_e": -0.77, "dipole_e_Å": 1.95, "work_function_eV": 2.68}, {"molecules": 4, "per_nm2": 2.7, "bonds_to_the_face": {"O–W": {"for_each_molecule": 3.0, "mean_Å": 2.24}, "S–W": {"for_each_molecule": 0.5, "mean_Å": 3.02}}, "heights_Å": [4.8, 4.8, 4.8, 4.8], "spacing_Å": 4.3, "hidden_share": 0.54, "widest_opening_Å": 5.8, "charge_e": -0.78, "dipole_e_Å": 2.31, "work_function_eV": 2.24}, {"molecules": 5, "per_nm2": 3.4, "bonds_to_the_face": {"O–W": {"for_each_molecule": 2.8, "mean_Å": 2.22}, "S–W": {"for_each_molecule": 0.4, "mean_Å": 3.02}}, "heights_Å": [4.3, 4.7, 4.7, 4.7, 4.8], "spacing_Å": 4.1, "hidden_share": 0.69, "widest_opening_Å": 4.1, "charge_e": -0.76, "dipole_e_Å": 2.16, "work_function_eV": 2.43}, {"molecules": 6, "per_nm2": 4.0, "bonds_to_the_face": {"O–W": {"for_each_molecule": 2.8, "mean_Å": 2.22}, "S–W": {"for_each_molecule": 0.5, "mean_Å": 3.02}}, "heights_Å": [4.3, 4.7, 4.7, 4.7, 4.8, 4.8], "spacing_Å": 4.2, "hidden_share": 0.81, "widest_opening_Å": 3.1, "charge_e": -0.77, "dipole_e_Å": 2.43, "work_function_eV": 2.1}, {"molecules": 7, "per_nm2": 4.7, "bonds_to_the_face": {"S–W": {"for_each_molecule": 0.6, "mean_Å": 3.01}, "O–W": {"for_each_molecule": 2.7, "mean_Å": 2.21}}, "heights_Å": [4.3, 4.7, 4.7, 4.7, 4.8, 4.8, 5.1], "spacing_Å": 4.0, "hidden_share": 0.91, "widest_opening_Å": 2.0, "charge_e": -0.76, "dipole_e_Å": 2.29, "work_function_eV": 2.27}, {"molecules": 8, "per_nm2": 5.4, "bonds_to_the_face": {"S–W": {"for_each_molecule": 0.8, "mean_Å": 3.01}, "O–W": {"for_each_molecule": 2.6, "mean_Å": 2.2}}, "heights_Å": [4.7, 4.7, 4.7, 4.7, 4.8, 4.8, 5.1, 5.5], "spacing_Å": 3.9, "hidden_share": 0.96, "widest_opening_Å": 0.6, "charge_e": -0.75, "dipole_e_Å": 2.19, "work_function_eV": 2.38}, {"molecules": 9, "per_nm2": 6.1, "is": "the full layer", "bonds_to_the_face": {"O–W": {"for_each_molecule": 2.3, "mean_Å": 2.17}, "S–W": {"for_each_molecule": 0.2, "mean_Å": 3.0}}, "heights_Å": [4.7, 4.7, 4.7, 4.8, 4.8, 4.9, 5.1, 5.4, 5.6], "spacing_Å": 3.7, "hidden_share": 0.99, "widest_opening_Å": 0.4, "charge_e": -0.72, "dipole_e_Å": 1.6, "work_function_eV": 3.09}, {"molecules": 10, "per_nm2": 6.7, "is": "one more than the full layer", "bonds_to_the_face": {"O–W": {"for_each_molecule": 2.1, "mean_Å": 2.14}, "S–W": {"for_each_molecule": 0.3, "mean_Å": 3.0}}, "heights_Å": [4.7, 4.7, 4.8, 4.8, 4.9, 4.9, 5.3, 5.5, 5.6, 5.7], "spacing_Å": 3.4, "hidden_share": 1.0, "widest_opening_Å": 0.0, "charge_e": -0.7, "dipole_e_Å": 1.18, "work_function_eV": 3.6}]}, "full_layer": {"criterion": "By our own criterion the layer is full once further molecules would each gain over 2.0 eV less than the first, on average. That is, roughly and within bounds of our own, how much more weakly a molecule could bind and still be taken up and stay at 200 °C.", "molecules": 9, "per_nm2": 6.1, "count_by_each_method_among_the_listed_coverages": {"r²SCAN+rVV10": 9, "rev-vdW-DF2": 8, "optB88-vdW": 9, "RPBE": 8}}, "values": [{"quantity": "the energy of adding the first molecule", "eV": {"r²SCAN+rVV10": -2.69, "rev-vdW-DF2": -2.42, "optB88-vdW": -2.52, "RPBE": -1.35}, "agreement": "The slab's 3 methods with dispersion agree on the sign, and span 0.27 eV, or 10% of r²SCAN+rVV10's value. RPBE, without dispersion, has the same sign as r²SCAN+rVV10."}, {"quantity": "the mean energy of adding a molecule, up to the full layer", "eV": {"r²SCAN+rVV10": -2.38, "rev-vdW-DF2": -2.07, "optB88-vdW": -2.24, "RPBE": -0.58}, "agreement": "The slab's 3 methods with dispersion agree on the sign, and span 0.31 eV, or 13% of r²SCAN+rVV10's value. RPBE, without dispersion, has the same sign as r²SCAN+rVV10."}], "notes": ["On a 3×3 mesh of k-points, r²SCAN+rVV10 moves the first molecule's energy by +0.00 eV (0%).", "On a 3×3 mesh of k-points, r²SCAN+rVV10 moves the full layer's mean energy by +0.01 eV (1%)."], "structure": {"about": "The full layer as r²SCAN+rVV10 relaxed it, in Å, without the hydrogens on carbon. The vacuum lies along +z.", "cell_in_the_plane": [[12.94, 0.0], [-5.99, 11.47]], "molecules": ["C -1.25 1.21 16.96; S -1.04 1.34 15.22; O -0.24 0.15 14.81; O -2.43 1.33 14.69; O -0.37 2.59 14.81", "C 8.59 4.96 16.90; S 8.88 3.68 15.72; O 7.68 3.49 14.87; O 10.01 4.17 14.88; O 9.16 2.55 16.57", "C -4.35 8.65 17.00; S -4.21 8.64 15.24; O -3.42 9.82 14.84; O -3.52 7.38 14.88; O -5.61 8.74 14.79", "C 0.26 12.37 16.95; S 0.12 12.30 15.21; O 1.51 12.22 14.70; O -0.65 11.09 14.83; O -0.59 13.51 14.75", "C 3.51 8.60 16.84; S 3.18 9.91 15.70; O 4.38 10.07 14.83; O 2.04 9.48 14.84; O 2.92 11.04 16.55", "C 5.43 5.96 16.95; S 5.52 6.09 15.20; O 4.80 4.90 14.74; O 4.86 7.35 14.81; O 6.95 6.07 14.83", "C 1.54 5.10 16.97; S 1.44 5.21 15.23; O 2.17 6.43 14.81; O 2.11 4.00 14.73; O 0.01 5.30 14.85", "C 11.49 6.75 17.00; S 12.36 8.17 16.40; O 13.71 8.04 16.90; O 12.29 8.13 14.90; O 11.63 9.30 16.95", "C 2.93 0.22 17.19; S 2.61 1.72 16.34; O 2.58 1.30 14.89; O 1.31 2.14 16.81; O 3.67 2.64 16.66"], "atoms_of_the_face_that_they_are_bonded_to": "W 2.29 3.82 12.62; W 2.15 6.59 12.63; W -0.59 8.20 12.78; W -0.79 10.89 12.67; W 5.05 2.18 12.64; W 4.80 4.86 12.59; W 4.67 7.63 12.63; W 1.93 9.29 12.71; W 7.72 0.57 12.61; W 7.56 3.31 12.67; W 7.30 6.01 12.63; W 4.44 10.32 12.68; W 10.25 1.59 12.62; W 10.05 4.38 12.71; W -3.14 7.12 12.68; W 7.15 8.75 12.62; W -0.01 0.01 12.64; W -0.20 2.75 12.64; W -0.37 5.45 12.68; W -3.27 9.89 12.65; W 2.52 1.13 12.78"}, "run_times": ["search for a layer's packing with the learned potential PET-MAD and D3(BJ), 11 runs (92 to 172 atoms): 175 to 660 s each on 32 vCPUs (AMD EPYC, Intel Xeon).", "r²SCAN+rVV10 relaxation, with the learned potential PET-MAD choosing the steps, 3 runs (84 to 148 atoms): 116 to 1,119 s each on 16 vCPUs (AMD EPYC).", "r²SCAN+rVV10 single point, with a search for lower electronic states, 15 runs (84 to 164 atoms): 885 to 1,897 s each on 16 vCPUs (AMD EPYC, Intel Xeon).", "anneals by molecular dynamics, and relaxations with a learned potential, and not DFT, 10 runs (92 to 164 atoms): 107 to 180 s each on one shared H100.", "r²SCAN+rVV10 start of a relaxation, with the learned potential PET-MAD choosing the steps, 49 runs (92 to 164 atoms): 124 to 510 s each on 16 vCPUs (AMD EPYC, Intel Xeon).", "r²SCAN+rVV10 relaxation of a molecule in the DFT code, with the learned potential PET-MAD choosing the steps, 2 runs (2 to 9 atoms): 11 to 33 s each on 8 vCPUs (AMD EPYC).", "r²SCAN+rVV10 single point of a molecule in the DFT code, with a search for lower electronic states, 2 runs (2 to 9 atoms): 20 to 40 s each on 8 vCPUs (AMD EPYC).", "search for a layer's weakest molecule with the learned potential PET-MAD and D3(BJ) (156 atoms): 153 s on 16 vCPUs (AMD EPYC).", "rev-vdW-DF2 single point, with a search for lower electronic states, 12 runs (84 to 164 atoms): 464 to 1,099 s each on 16 vCPUs (AMD EPYC, Intel Xeon).", "optB88-vdW single point, with a search for lower electronic states, 12 runs (84 to 164 atoms): 382 to 760 s each on 16 vCPUs (AMD EPYC, Intel Xeon).", "RPBE single point, with a search for lower electronic states, 12 runs (84 to 164 atoms): 356 to 1,234 s each on 16 vCPUs (AMD EPYC, Intel Xeon).", "rev-vdW-DF2 single point of a molecule in the DFT code, with a search for lower electronic states, 2 runs (2 to 9 atoms): 18 to 30 s each on 8 vCPUs (AMD EPYC).", "optB88-vdW single point of a molecule in the DFT code, with a search for lower electronic states, 2 runs (2 to 9 atoms): 16 to 35 s each on 8 vCPUs (AMD EPYC).", "RPBE single point of a molecule in the DFT code, with a search for lower electronic states, 2 runs (2 to 9 atoms): 9 to 17 s each on 8 vCPUs (AMD EPYC, Intel Xeon).", "r²SCAN+rVV10 single point, with a search for lower electronic states (156 atoms): 2,055 s on 32 vCPUs (Intel Xeon)."]}